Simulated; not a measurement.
{"formula": "Sr4BiNTe", "space_group": "I4mm", "property": "lattice thermal conductivity", "of": {"temperature_K": 300}, "method": {"name": "the phonons' Boltzmann equation with three-phonon, four-phonon and isotope scattering, and wave-like tunnelling between branches, on forces from r²SCAN+rVV10", "program": "The DFT code, phono3py 4.13 and FourPhonon 1.3, with our own scripts for the force constants", "known_error": "In our test of r²SCAN near 300 K on 44 crystals that are bonded in three dimensions, it lay typically 13% above single crystals' measured values and 50% above polycrystals', and one in ten was off by a factor of 2."}, "notes": ["The crystal is taken as perfectly ordered, and any mixing of its elements on one kind of site, as in a solid solution, would usually lower the conductivity, and greatly if their masses differ widely.", "The conductivity is a mean over directions, for the perfect lattice as it is at 0 K, whether or not that survives to this temperature.", "The force constants were fitted to the forces in 148 randomly displaced supercells, with Born charges found by perturbation theory with r²SCAN.", "The strongest bonds set the cubic forces' share, which says little of a loosely held atom.", "The carriers' medians are weighted by the heat that each mode carries, and that of the free path needn't be the product of the other two. These medians follow whichever modes still carry the heat, so more scattering can raise them.", "Branches are counted from the lowest at each wavevector.", "The phonons' mesh has 1,690 wavevectors, and a listed mode's share of the heat is that of all its equivalent wavevectors together. The modes nearest Γ also stand for the longer waves that the mesh misses, so their shares, and those of the lowest frequencies, depend on the mesh.", "Tunnelling between branches is in the conductivity, and is left out of the shares of the heat and of the medians.", "An element's sites are numbered in the order in which the structure lists them.", "Wavevectors q are in the reciprocal axes of the conventional cell.", "The vibrations are calculated without spin–orbit coupling, which can shift them with such heavy atoms.", "The remaining notes are on the crystal's structure and ground state.", "Without spin–orbit coupling, the gap in r²SCAN+rVV10 of a compound of Pb, Bi or Po can be far wider than the real one, as it is in PbTe and Bi₂Te₃.", "With spin–orbit coupling a gap in r²SCAN+rVV10 is usually too narrow, so it needn't be nearer the real one than the gap without."], "values": {"conductivity_W_per_m_K": 2.0, "conductivity_by_axis_W_per_m_K": {"a": 2.3, "b": 2.3, "c": 1.2}, "isotopically_pure_conductivity_W_per_m_K": 2.0, "conductivity_in_100_nm_grains_W_per_m_K": 1.4, "conductivity_by_axis_within_one_100_nm_grain_W_per_m_K": {"a": 1.8, "b": 1.8, "c": 0.67}, "frequency_below_which_heat_is_carried_in_100_nm_grains_cm-1": {"50%": 52, "90%": 326}, "percent_of_heat_by_the_lowest_three_branches_in_100_nm_grains": 56, "lattice_thermal_diffusivity_mm2_per_s": 1.5, "isochoric_heat_capacity_MJ_per_m3_K": 1.26, "heat_carriers": {"median_free_path_nm": 20, "median_speed_km_per_s": 1.9, "median_lifetime_ps": 10, "percent_of_heat_capacity_that_carries_half_the_heat": 1.7}, "frequency_below_which_heat_is_carried_cm-1": {"50%": 40, "90%": 193}, "percent_of_heat_by_frequency_cm-1": {"0 to 50": 61, "50 to 100": 16, "100 to 150": 10, "150 to 200": 4, "200 to 250": 1, "250 to 300": 0, "300 to 350": 2, "350 to 400": 4, "over 400": 2}, "percent_of_heat_by_branch": {"1": 24, "2": 23, "3": 21, "4": 1, "5": 1, "6": 1, "7 to 21": 29}, "modes_that_carry_the_most_heat": [{"branch": 1, "at": "q = (1/13, 0, 0)", "equivalent_wavevectors": 4, "frequency_cm-1": 10, "speed_km_per_s": 2.0, "lifetime_ps": 230, "percent_of_heat": 4.4}, {"branch": 3, "at": "q = (1/13, 0, 1/5)", "equivalent_wavevectors": 8, "frequency_cm-1": 23, "speed_km_per_s": 3.5, "lifetime_ps": 31, "percent_of_heat": 3.0}, {"branch": 2, "at": "q = (0, 0, 1/5)", "equivalent_wavevectors": 2, "frequency_cm-1": 7, "speed_km_per_s": 1.9, "lifetime_ps": 470, "percent_of_heat": 2.8}, {"branch": 1, "at": "q = (0, 0, 1/5)", "equivalent_wavevectors": 2, "frequency_cm-1": 7, "speed_km_per_s": 1.9, "lifetime_ps": 470, "percent_of_heat": 2.8}, {"branch": 3, "at": "q = (1/13, 0, 0)", "equivalent_wavevectors": 4, "frequency_cm-1": 20, "speed_km_per_s": 3.7, "lifetime_ps": 29, "percent_of_heat": 2.0}, {"branch": 3, "at": "q = (1/13, 1/13, 1/5)", "equivalent_wavevectors": 8, "frequency_cm-1": 30, "speed_km_per_s": 3.4, "lifetime_ps": 24, "percent_of_heat": 1.9}, {"branch": 2, "at": "q = (1/13, 0, 1/5)", "equivalent_wavevectors": 8, "frequency_cm-1": 14, "speed_km_per_s": 2.2, "lifetime_ps": 37, "percent_of_heat": 1.4}, {"branch": 1, "at": "q = (1/13, 1/13, 0)", "equivalent_wavevectors": 4, "frequency_cm-1": 14, "speed_km_per_s": 1.9, "lifetime_ps": 87, "percent_of_heat": 1.2}], "heat_capacity_weighted_anharmonic_linewidth_percent_of_frequency": 2.1, "cubic_forces_at_classical_thermal_displacements_percent_of_harmonic": 17, "four_phonon_percent_of_heat_carrying_phonons_scattering": 13, "tunnelling_percent_of_conductivity": 5}, "structure": {"cell": {"a": 5.073, "c": 17.073}, "sites": [["Sr", "2a", 0, 0, 0], ["Sr", "2a", 0, 0, 0.3198], ["Sr", "4b", 0, 0.5, 0.1603], ["Bi", "2a", 0, 0, 0.8003], ["N", "2a", 0, 0, 0.1457], ["Te", "2a", 0, 0, 0.5173]], "relaxed_in": "r²SCAN+rVV10", "starting_structure": "a calculated one, made by putting other elements into a structure from the Materials Project or the Crystallography Open Database and relaxing it with the learned potential PET-OMat"}, "ground_state": {"method": "r²SCAN+rVV10", "program": "dft", "energy_above_hull_meV_per_atom": 31, "magnetic_order": "none"}, "notes_on_the_results": {"notes": ["The conductivity would be 18% higher without four-phonon scattering, and 2% lower in the relaxation-time approximation.", "Our own correction for the longest sound waves, which phono3py's mesh samples poorly, gives 9% of the conductivity.", "The grains' walls are taken to scatter every phonon. The conductivity in grains includes 0.10 W/(m K) of tunnelling, which was calculated again with the walls' scattering added to the modes' widths. The values by axis within one grain include tunnelling.", "Tunnelling isn't calculated again for the mean values without four-phonon scattering and with one isotope of each element, but is held at 0.10 W/(m K).", "By the fitted force constants, the lowest optical mode at Γ is 60 cm⁻¹, moving the atoms mostly perpendicular to c, with 45% of its kinetic energy on Bi, 32% on Te and 22% on Sr (20% on Sr1); and the lowest mode of the waves that double the cell, at the zone-boundary point q = (0, 0, 1), is 26 cm⁻¹, moving the atoms mostly perpendicular to c, with 46% of its kinetic energy on Sr (27% on Sr3), 37% on Bi and 15% on Te. Under 40 cm⁻¹ the fit can be off by tens of cm⁻¹, and can hide a weak instability. A mode can be low because its atoms are heavy, so these shares needn't show which atom is held most loosely.", "A separate calculation of its harmonic spectrum, by frozen waves, found no imaginary mode at its own wavevectors."]}, "run_times": {"this_property": ["Drawing of randomly displaced supercells: 1 s on 4 vCPUs (AMD EPYC).", "r²SCAN+rVV10 single point, 120 runs: from 7 s (28 atoms, 8 k-points) to 19 s (35 atoms, 12 k-points) on 16 vCPUs (AMD EPYC), summing to 25 min.", "r²SCAN+rVV10 single point, 32 runs (21 atoms, 12 k-points): 21 to 26 s each on 4 vCPUs (AMD EPYC), summing to 13 min.", "r²SCAN DFPT permittivity and Born charges with their ground state (7 atoms, 100 k-points, further k-points of its own for the field's response): 25 s on 16 vCPUs (AMD EPYC).", "phono3py and FourPhonon, phonon Boltzmann transport with three-phonon scattering and randomly sampled four-phonon processes, after a fit of force constants to given forces (7 atoms, 1,690 three-phonon q-points): 3.4 min on 16 vCPUs (AMD EPYC).", "Together these used 8.4 vCPU-hours."]}}